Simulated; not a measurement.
{"fragment": "Mo(cyclo[CCHCHCHCHCH])(C6H6)", "formula": "MoC12H11", "abbreviations": {"C6H6": "benzene, C6H6"}, "face": "Mo₃Si(110)", "about": "Part of a network of reactions for the thermal atomic layer deposition of Mo3Si on itself. The slab was cut from the crystal at rev-vdW-DF2's lattice (a = 4.891 Å), and is 6.7 Å thick, with its lowest 44% of atoms held and Si outermost. In rev-vdW-DF2 it had the lowest surface energy of 15 endings of 5 low-index faces that aren't polar, each in its smallest cell, at chemical potentials midway between those of the film's equilibria with its two neighbouring solids. In rev-vdW-DF2's tests of this slab with Cl, CO and an adatom, a finer k-mesh than the energies' moved an energy of adsorption by up to 0.008 eV (0.5%), a wider cell (where the site was the same) by 0.005 eV (0.3%), and more held layers by 0.05 eV (3.1%), where the percentages are of those energies' mean size.", "method": "Plane-wave PAW DFT. rev-vdW-DF2 made the structures and vibrations, from starts that learned potentials proposed, and r²SCAN+rVV10, optB88-vdW and RPBE are single points on those structures. optB88-vdW is close kin to rev-vdW-DF2, so their agreement shows little, and RPBE has no dispersion, so it binds large fragments too weakly. A star marks what is adsorbed. Each fragment is alone in its cell on a clean face, where a film that grows is crowded and rough. Energies are electronic, with no zero-point energy unless they say so. The slab is Mo72Si36, with its lowest 48 atoms held, in a cell of 2.03 nm² by 25 Å, with a dipole correction. Its k-mesh is 2×2 shifted for structures and 2×2 shifted for energies, which are extrapolated from a Gaussian smearing of 0.2 eV. Each energy had a search for lower electronic states. rev-vdW-DF2's also tested for a magnet, and the other methods have spin only where it found one. Free molecules and solids were relaxed in rev-vdW-DF2 too, in cells and meshes of their own, and each method has one cutoff for them and the slab. Atoms count as bonded within 1.22 times the sum of their covalent radii plus 0.1 Å, and hollows of different stacking aren't told apart. Wavenumbers are with the slab held still, so by the reduced mass the stretch of a bond to one of its atoms is too low, by up to about half where that atom is much the lighter.", "search": "The learned potential PET-MAD relaxed 112 starts, which were made by docking it at random sites. It then tried 96 changes to the lowest. Another learned potential relaxed 144 more starts. DFT relaxed 3 of the proposed structures.", "known_errors": ["Against 9 binding energies of H, O and small molecules on Ru, Rh and Ir, derived from measurements, the mean absolute error was 0.33 eV (29% of the mean size) in rev-vdW-DF2, 0.49 (43%) in r²SCAN+rVV10, 0.33 (29%) in optB88-vdW and 0.29 (25%) in RPBE. In rev-vdW-DF2, all of them were too strong. RPBE's error is mostly that of NH₃ and two alkanes, which it binds too weakly or not at all. In rev-vdW-DF2, 7 differences between them of over 0.2 eV (0.61 on average) were 25% off, and 100% had the right sign. So rev-vdW-DF2 missed our pass mark (0.2 eV and 25%, with differences under 50% off and 85% right in sign). Trends between faces are barely tested. No measured case had a halogen, a precursor or a large ligand, or was on Mo or a compound.", "In all 26 whole reactions that were checked against tabulated enthalpies (of metal halides, carbonyls and RuO₄), all four methods put the way from the gaseous precursor to the film too far uphill, by a mean 1.6 to 1.9 eV a molecule (47% to 57% of the mean size). Their spread doesn't show this error, and how it's shared among the steps is unknown.", "A random 75 early fragments were searched again, about three times as hard and from another seed. In rev-vdW-DF2 that found a state over 0.1 eV lower (3% of a mean formation energy) in 6 of them, by at most 0.8 eV. The larger ones among them had had about 50 to 65 starts on PET-MAD, where later ones have 112."], "first_starts_that_became_something_else_on_PET-MAD": {"Mo([CH]1[CH][CH][C]([CH]2[CH][CH][CH][CH][CH]2)[CH][CH]1)*": 6, "Mo(cyclo[CCHCHCHCHCH])* + C6H6*": 4, "Mo(C6H6)* + cyclo[CCHCHCHCHCH]*": 3, "Mo(cyclo[CCHCHCHCHCH])2* + H*": 1}, "formation_energy_eV": {"reaction": "Mo(solid) + 12 CH4(g) → Mo(cyclo[CCHCHCHCHCH])(C6H6)* + 18.5 H2(g)", "rev-vdW-DF2": 11.91, "r²SCAN+rVV10": 13.65, "optB88-vdW": 11.73, "RPBE": 15.17, "range": "3.44 eV, 26% of their mean size (1.92 eV without RPBE)", "signs": "agree"}, "in_rev-vdW-DF2": {"bonded": "Mo to 2 Mo and 2 Si; C to 1 Mo", "bonds_to_the_slab_Å": {"Mo1–Si(s)": [2.61, 2.67], "Mo1–Mo(s)": [2.69, 2.8], "C14–Mo(s)": [2.34]}, "own_bonds_Å": {"Mo1–C2": 2.31, "Mo1–C4": 2.34, "C2–C4": 1.43, "Mo1–C6": 2.35, "C4–C6": 1.41, "Mo1–C8": 2.31, "C6–C8": 1.42, "Mo1–C10": 2.31, "C8–C10": 1.43, "Mo1–C12": 2.36, "C2–C12": 1.42, "C10–C12": 1.41, "Mo1–C14": 2.28, "C14–C15": 1.42, "C15–C17": 1.4, "C17–C19": 1.4, "C19–C21": 1.4, "C14–C23": 1.43, "C21–C23": 1.4}, "bader_charge_e": 0.04, "bader_charges_e": {"Mo1": 0.79, "C2": -0.12, "C4": -0.11, "C6": -0.09, "C8": -0.12, "C10": -0.11, "C12": -0.11, "C14": -0.4, "C15": -0.03, "C17": -0.03, "C19": -0.02, "C21": -0.03, "C23": -0.06}, "work_function_eV": {"clean": 4.7, "with_it": 4.02}, "d_band_centre_of_the_bonded_atoms_when_clean_eV": -0.28, "largest_move_of_a_slab_atom_Å": 0.2, "wavenumbers_cm-1": "45 53 59 71 80 129 138 148 154 183 195 249 310 329 342 390 402 416 427 590 591 602 607 622 682 702 762 815 822 826 876 901 907 939 941 963 965 967 981 984 996 1003 1031 1057 1117 1125 1132 1146 1171 1267 1308 1309 1376 1395 1416 1422 1433 1457 1483 1528 1539 3048 3064 3074 3079 3086 3093 3094 3096 3100 3113 3119", "poses_and_their_eV_above_it_on_the_structures_mesh": [["Mo to 2 Mo and 2 Si; C to 1 Mo", 0.0], ["Mo to 2 Mo and 2 Si; C to 1 Mo (×2); C to 1 Si", 0.13]], "structure_Å": "Mo1 0.00 0.00 1.74; C2 -0.90 1.78 2.91; H3 -0.94 2.81 2.57; C4 0.22 1.31 3.67; H5 1.04 1.99 3.90; C6 0.26 -0.03 4.08; H7 1.14 -0.41 4.60; C8 -0.76 -0.94 3.71; H9 -0.70 -1.99 3.98; C10 -1.90 -0.46 2.98; H11 -2.71 -1.14 2.71; C12 -1.99 0.91 2.64; H13 -2.87 1.27 2.12; C14 2.01 -1.07 1.86; C15 3.04 -0.21 2.34; H16 3.20 0.75 1.85; C17 3.86 -0.56 3.41; H18 4.64 0.12 3.74; C19 3.67 -1.78 4.07; H20 4.31 -2.06 4.91; C21 2.66 -2.65 3.65; H22 2.50 -3.60 4.15; C23 1.86 -2.30 2.56; H24 1.08 -2.99 2.24; Mo(s) -1.31 0.81 -0.59; Mo(s) 1.43 -0.80 -0.39; Si(s) -1.05 -1.71 0.07; Si(s) 1.16 1.73 0.08"}, "run_times": ["a search for a fragment's poses with the learned potential PET-MAD (132 atoms): 1,518 s on 16 vCPUs (AMD EPYC).", "relaxations with a learned potential, and not DFT (132 atoms): 37 s on one shared H100.", "rev-vdW-DF2 relaxation of a slab, 4 runs (108 to 132 atoms): 55 to 1,602 s each on 16 vCPUs (AMD EPYC, Intel Xeon).", "rev-vdW-DF2 single point on a slab, with a search for lower electronic states, 3 runs (108 to 132 atoms): 33 to 463 s each on 16 vCPUs (AMD EPYC, Intel Xeon).", "r²SCAN+rVV10 single point on a slab, with a search for lower electronic states, 2 runs (108 to 132 atoms): 122 to 205 s each on 16 vCPUs (AMD EPYC).", "optB88-vdW single point on a slab, with a search for lower electronic states, 2 runs (108 to 132 atoms): 48 to 61 s each on 16 vCPUs (AMD EPYC).", "RPBE single point on a slab, with a search for lower electronic states, 2 runs (108 to 132 atoms): 31 to 108 s each on 16 vCPUs (AMD EPYC, Intel Xeon).", "rev-vdW-DF2 force constants of an adsorbate by finite differences in the DFT code, 4 runs (132 atoms): 1,208 to 1,911 s each on 16 vCPUs (AMD EPYC, Intel Xeon)."]}